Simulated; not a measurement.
{"formula": "Sr2YPd4Ge3", "space_group": "P-4m2", "property": "optical response and colour of a metal", "method": {"name": "r²SCAN", "program": "dft", "known_error": "In our tests on 21 metals, its reflectance near 633 nm missed the measured one by 4 percentage points in the median, but by 19 to 28 in copper, TiN and AuAl₂, and in an earlier test by 38 in VN."}, "notes": ["The spectrum is that of independent particles, without local fields or spin–orbit coupling. The free electrons' damping isn't calculated, but taken as 0.1 eV. The transitions between bands are smeared by 0.1 eV, and their lifetimes, which would smooth peaks and dips, are left out.", "A reflectance is a flat surface's at normal incidence, and the colour is that of its mirror reflection in daylight. They and ε are means over polarisations. The film is free-standing and has that mean ε, and the sunlight is AM1.5G. The sphere is far smaller than the wavelength, and a value for a range is a mean over photon energy.", "The lowest plasmon is taken as the first energy at which ε₁ rises through zero with an ε₂ under 2, or under 5 if that zero is sharp. The strongest peak of energy loss can lie far higher. Over 8 eV ε₁ often grazes zero, so the plasmon can be many eV wide, and another zero could have counted. Its energy hasn't been tested against measurement."], "values": {"unscreened_plasma_energy_of_free_electrons_eV": 3.48, "least_unscreened_plasma_energy_over_polarisations_eV": 2.37, "polarisation_of_plasmon_and_onset": "across c", "lowest_plasmon_eV": 12.99, "interband_onset_eV": null, "reflectance_percent": {"450 nm": 42, "550 nm": 48, "633 nm": 52, "650 nm": 52}, "permittivity_at_633_nm": {"ε1": -4.7, "ε2": 12}, "interband_ε2": {"0.5 eV": 62, "0.75 eV": 43, "1 eV": 28, "1.25 eV": 23, "1.5 eV": 18, "2 eV": 12, "3 eV": 8.2, "5 eV": 6.2}, "plasmonic_quality_−ε1/ε2_at_633_nm": 0.38, "colour_CIELAB": {"L*": 76, "a*": 1, "b*": 7, "C*": 7}, "sunlight_absorbed_by_an_opaque_piece_percent": 44, "daylight_through_a_10_nm_film_percent": 41, "width_of_hyperbolic_range_eV": 0.0, "absorption_of_a_small_sphere_in_water_um2_per_um3": {"400 to 700 nm": 24, "700 to 1350 nm": 8.7}, "mean_interband_ε2_from_800_to_2500_nm": 32}, "structure": {"cell": {"a": 4.368, "c": 11.084}, "sites": [["Sr", "2g", 0, 0.5, 0.2715], ["Y", "1a", 0, 0, 0], ["Pd", "1c", 0.5, 0.5, 0.5], ["Pd", "1d", 0, 0, 0.5], ["Pd", "2g", 0, 0.5, 0.842], ["Ge", "1b", 0.5, 0.5, 0], ["Ge", "2g", 0, 0.5, 0.6166]], "relaxed_in": "r²SCAN", "starting_structure": "a calculated one from the Alexandria database"}, "ground_state": {"method": "r²SCAN", "program": "dft", "energy_above_hull_meV_per_atom": 72, "magnetic_order": "none"}, "notes_on_the_results": {"notes": ["The free electrons' plasma energy is 3.48 eV (3.9 across c and 2.4 along c). The plasmon is given for light polarised across c, where the crystal conducts best. That polarisation's ε₁ first rises through zero at 1.53 eV, but with an ε₂ of 9.5 that is too damped to count as a plasmon. The lowest zero that is sharp, or has little loss, is the plasmon at 12.99 eV.", "For light polarised across c, the ε₂ of the transitions between bands is already over 1 at 0.3 eV, the lowest energy that is looked at, so no onset is given. A clear window, in which it stays under 1 just above the plasmon, is looked for only where the plasmon lies under 5 eV.", "At 633 nm, by axis, ε is 1.5 + 11i across c and −17 + 16i along c. Depending on the polarisation, it reflects 41% across c and 75% along c, a contrast of 34 points.", "Between 0.5 and 5 eV, a small sphere of it in water absorbs with its most prominent peak at 1.41 eV, where its cross-section for each volume is 13 μm² per μm³ and ε is −3.1 + 8.4i for the polarisation that absorbs most. By 5 eV that cross-section has risen further, to 68. The sphere's plasmon needs ε₁ near −3.5 and a small ε₂.", "From 1.54 eV to 3.23 eV, ε₁ is negative for one polarisation and positive for another, and that is the widest of several such stretches. But to count as hyperbolic it has to be larger in size than ε₂ in both, and no such range is 0.05 eV wide. Within that stretch it comes nearest at 2.44 eV, where ε is 2.5 + 10i across c and −7.0 + 6.7i along c."]}, "run_times": {"this_property": ["r²SCAN single point with independent-particle optics (10 atoms, 294 k-points, 147-point k-mesh for the optics, 172 bands, k·p interpolation between the k-points): 2.1 min on 4 vCPUs (AMD EPYC)."]}}